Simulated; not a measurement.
{"formula": "MnZrSnO6", "space_group": "P4_2nm", "property": "Mössbauer parameters", "of": {"nucleus": "119Sn"}, "method": {"name": "r²SCAN", "program": "dft", "known_error": "In our tests its isomer shifts missed 27 measured ones by 0.12 mm/s on average, and its splittings were typically a quarter off, and too large for tin(II)."}, "notes": ["Those differ slightly, which adds to the error of any difference between the runs, and can by itself fail a check.", "The parameters are for atoms at rest. Velocities are for the γ ray of 23.87 keV. They are calculated without the U, on the structure and in the magnetic order that r²SCAN+U gave. The splitting has the sign of eQVzz, for the excited level's tabulated quadrupole moment Q of −132 mb (Stone, IAEA, INDC(NDS)-0833, 2021).", "The hyperfine field rests on the calculated magnetic order, leaves out its orbital and dipolar parts, and isn't given as a value. At Sb in Pd₂MnSb it was 15% too large (Phys. Rev. C 13, OSTI 7362589).", "The isomer shift is against CaSnO₃ or SnO₂, from the density at the nucleus by a straight line that is fitted to the measured shifts of 27 sites. How well it ranks similar crystals hasn't been tested.", "Spin–orbit coupling is left out, which can move the gradients at and beside Sn. In our tests it moved some heavy elements' by next to nothing, and Bi's in Bi₂Se₃ by over half.", "The gradients are those of the magnetic state, whose order, uneven filling of the orbitals or slight distortion can give a site a gradient or an asymmetry that the structure's symmetry forbids.", "Where the asymmetry is near 1, the signs and Vzz's axis say little.", "The remaining notes are on the crystal's structure and ground state.", "In our tests on oxides, the gap in r²SCAN with a U missed measured ones by 0.5 eV on average, and was about as often too wide as too narrow.", "r²SCAN+U can choose the wrong magnetic order, or give one to a crystal that really has none."], "values": {"sites": {"Sn": {"isomer_shift_mm_per_s": 0.1, "quadrupole_splitting_mm_per_s": 0.41, "Vzz_1e21_V_per_m2": -4.46, "asymmetry": 0.86, "Vzz_axis": "along c", "contact_hyperfine_field_T": null}}}, "structure": {"cell": {"a": 4.69, "c": 9.326}, "sites": [["Mn", "2a", 0, 0, 0], ["Zr", "2a", 0, 0, 0.3327], ["Sn", "2a", 0, 0, 0.6655], ["O", "4c", 0.1855, 0.1855, 0.8429], ["O", "4c", 0.1898, 0.1898, 0.155], ["O", "4c", 0.2102, 0.2102, 0.5006]], "relaxed_in": "r²SCAN+U (U = 1.7 eV on Mn)", "starting_structure": "a calculated one from the Alexandria database"}, "ground_state": {"method": "r²SCAN+U", "program": "dft", "energy_above_hull_meV_per_atom": 84, "magnetic_order": "antiferromagnetic"}, "notes_on_the_results": {"notes": ["At Sn the calculation gives a contact hyperfine field of size 13.2 T.", "By Löwdin's projections, Sn's valence shell holds 0.82 s and 1.47 p electrons, of which the p orbital along the axis of Vzz holds 0.50 electrons, and the two across it 0.48 each on average. These counts move charge from anions to cations, so they compare only between sites with like neighbours, and to about 0.03 electron. In our tests an imbalance of under 0.2 electron followed the gradient poorly. In a few test crystals an s electron was worth about +3.6 mm/s of shift, and a p electron −0.4."]}, "run_times": {"this_property": ["r²SCAN single point (36 atoms, 32 k-points, spin-polarised): 30 s on 4 vCPUs (AMD EPYC).", "r²SCAN single point (36 atoms, 100 k-points, spin-polarised): 27 s on 16 vCPUs (AMD EPYC).", "r²SCAN single point with electric field gradients (36 atoms, 100 k-points, spin-polarised): 36 s on 16 vCPUs (AMD EPYC).", "r²SCAN single point (36 atoms, 100 k-points, spin-polarised): 41 s on 16 vCPUs (AMD EPYC).", "Together these used 30 vCPU-minutes."]}}